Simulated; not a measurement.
{"formula": "NbCrGe", "space_group": "P-62m", "property": "orbital make-up of the electronic states", "method": {"name": "r²SCAN, with Löwdin's projections of the states", "program": "our DFT code", "known_error": "In our tests on 61 crystals, our DFT code and VASP agreed within 0.05 eV on a centre and 1 point on a share nine times in ten, but another choice of orbitals often changes a share by 10 to 60% of itself, and typically moves a centre by 0.1 eV, or by 0.3 for an early metal's d and 0.7 for a metal's p."}, "notes": ["Our DFT code projects the states on free atoms' orbitals, made orthogonal by Löwdin's method, and our own script averages over energy, so counts and shares are approximate.", "A shell's centre is the mean energy of the middle 80% of its filled states, over all its element's atoms, and its marks are the means around their 10% and 90% points. Its count includes its share of the bonds, so a formally empty shell has one too.", "Energies are from the Fermi level, and states are counted down to −17 eV. A shell may have gaps between its marks, so its centre is a mean and needn't be a level. Weight in a distant band can pull a mark far out, and the centre too.", "Densities of states are of both spins, and are converged to about 5%, except beside narrow peaks and in dips. Those at the Fermi level are averaged over about 0.1 eV, so beside a steep edge they take in its tail.", "The rest of the states lies in shells that aren't named, such as most elements' outer s, or in no orbital, as between the atoms. Most metals' empty p shells aren't projected on, so their neighbours' counts and shares take in part of that weight.", "The remaining notes are on the crystal's structure and ground state.", "r²SCAN puts the magnetic metals Cr, Fe and Co too low in energy beside many of their compounds, so one that has been made can seem unstable, most of all where that element is among its competing phases.", "r²SCAN can give a metal moments that are too large, or that the real one lacks, and can choose the wrong order.", "r²SCAN's large moments on Cr made several metals' volumes over 5% too large in our tests."], "caution": "The crystal's structure or ground state is in some doubt; see the notes after the results.", "structure": {"cell": {"a": 6.617, "c": 3.686}, "sites": [["Nb", "3f", 0.4159, 0, 0], ["Cr", "3g", 0.7512, 0, 0.5], ["Ge", "1a", 0, 0, 0], ["Ge", "2d", "1/3", "2/3", 0.5]], "relaxed_in": "r²SCAN", "starting_structure": "a calculated one from the Materials Project"}, "values": {"filled_shells": {"Nb 4d": {"electrons_per_atom": 4.3, "centre_eV": -2.44, "lower_mark_eV": -5.9, "upper_mark_eV": -0.7}, "Cr 3d": {"electrons_per_atom": 5.0, "centre_eV": -2.13, "lower_mark_eV": -4.4, "upper_mark_eV": -0.7}, "Ge 4s": {"electrons_per_atom": 1.3, "centre_eV": -9.77, "lower_mark_eV": -10.6, "upper_mark_eV": -6.8}, "Ge 4p": {"electrons_per_atom": 3.0, "centre_eV": -3.73, "lower_mark_eV": -5.5, "upper_mark_eV": -1.8}}, "states_at_the_fermi_level_per_eV_per_atom": 0.76, "mean_states_per_eV_per_atom_in_ranges_from_the_fermi_level": {"−1.5 to 0 eV": 0.74, "−0.3 to 0 eV": 0.61, "0 to 0.3 eV": 0.51, "0 to 1.5 eV": 0.73}, "shares_at_the_fermi_level_percent": {"Cr 3d": 52, "Nb 4d": 38, "Ge 4p": 6, "Ge 4s": 1, "the rest": 3}, "states_at_the_fermi_level_per_eV_per_atom_of_its_element": {"Nb 4d": 0.86, "Cr 3d": 1.18, "Ge 4s": 0.023, "Ge 4p": 0.14}}, "ground_state": {"method": "r²SCAN", "program": "our DFT code", "energy_above_hull_meV_per_atom": 13, "magnetic_order": "ferromagnetic"}, "notes_on_the_results": {"notes": ["Within 1.5 eV of the Fermi level the density of states, per eV and atom and averaged over about 0.1 eV, is highest (1.40) at the lower end of that range. Within 1.5 eV of the Fermi level it is lowest (0.35) at −0.65 eV.", "The remaining notes are on the crystal's structure and ground state.", "Learned potentials relaxed some other structures of this formula and put them higher, and DFT didn't calculate them, so one may still be lower."]}, "run_times": {"this_property": ["Our DFT code, r²SCAN single point with density of states (9 atoms, 360 k-points, 2,592-point k-mesh for the density of states, spin-polarised): 54 s on 16 vCPUs (Intel Xeon)."]}}